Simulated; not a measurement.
{"formula": "SrBi3", "space_group": "C2/m", "property": "relaxed structure and formation energy", "method": {"name": "r²SCAN+rVV10", "program": "dft"}, "notes": ["A learned potential took the relaxation's first steps, and DFT finished it. No distortion of lower symmetry was looked for, except any that an order of spins or orbitals brings, so the crystal may be unstable against one.", "The values with spin–orbit coupling rest on a further run, with no atom moved. All the others leave it out.", "The hull is built from a list of measured and predicted phases of these elements, in the same method. Most of those were relaxed by a learned potential and then loosely by DFT, which in a few left the potential's cell as it was.", "Without spin–orbit coupling, which lowers free atoms of Tl, Pb, Bi and Po, the cohesive energy is too high.", "The states at the Fermi level are averaged over about 0.1 eV.", "A label such as Bi1 counts that element's sites, in the structure's order.", "The formation energy is relative to fcc Sr (ferromagnetic in r²SCAN+rVV10, unlike the real metal; the moments lower that metal by about 8 meV per Sr atom) and rhombohedral Bi."], "values": {"formation_energy_eV_per_atom": -0.505, "energy_above_hull_meV_per_atom": 39, "cohesive_energy_eV_per_atom": 2.9, "band_gap_eV": 0.0, "states_at_fermi_level_per_eV_per_atom": 0.24, "unenhanced_sommerfeld_coefficient_mJ_per_K2_per_mol_of_atoms": 0.56, "density_g_per_cm3": 8.57, "volume_Å3_per_atom": 34.62, "magnetic_order": "none", "formation_energy_with_spin_orbit_eV_per_atom": -0.504, "band_gap_with_spin_orbit_eV": 0.0, "states_at_fermi_level_with_spin_orbit_per_eV_per_atom": 0.24, "dimensions_of_bonding": 3, "is_polar": false, "nearest_neighbours_Å": {"Bi–Bi": 2.99, "Sr–Bi": 3.44}, "neighbours": {"Sr": "10 Bi at 3.44 to 4.07 Å and 1 Sr at 4.16 Å [2 more Bi at 4.49 Å]", "Bi1": "3 Bi (1 at 2.99 and 2 at 3.06 Å) and 1 Sr at 3.51 Å [1 more Sr at 4.07 Å]", "Bi2": "4 Bi (2 at 3.06 to 3.09 and 2 at 3.57 to 3.73 Å) and 4 Sr at 3.44 to 3.77 Å"}, "lowest_mixture_of_other_formulas": [{"formula": "SrBi2", "space_group": "P2_1/m", "share_of_atoms": 0.75, "formation_energy_eV_per_atom": -0.726, "structure_is_by_analogy": true}, {"formula": "Bi", "share_of_atoms": 0.25}], "energy_above_that_mixture_meV_per_atom": 39}, "measured": ["Measured on SrBi3 (Pm-3m): Sommerfeld coefficient 2.56 mJ/(K² mol of atoms) (from the heat capacity, on a single crystal).", "Measured on Bi3Sr (L1_2, Pm-3m): band gap 0 eV (a metal, no gap).", "Measured on SrBi3 (Pm-3m): band gap 0 eV (a metal, no gap)."], "structure": {"cell": {"a": 10.611, "b": 8.59, "c": 6.537, "beta": 111.62}, "sites": [["Sr", "4i", 0.1626, 0, 0.2998], ["Bi", "4i", 0.4685, 0, 0.7571], ["Bi", "8j", 0.1376, 0.208, 0.778]], "relaxed_in": "r²SCAN+rVV10", "before_relaxation": {"source": "a guess, made by putting other elements into a structure that a learned potential had relaxed, and scaling its cell", "space_group": "C2/m", "cell": {"a": 10.716, "b": 8.713, "c": 6.458, "beta": 112.48}, "sites": [["Sr", "4i", 0.1637, 0, 0.3021], ["Bi", "4i", 0.4768, 0, 0.7615], ["Bi", "8j", 0.1346, 0.2175, 0.7847]]}}, "notes_on_the_results": {"notes": ["Another structure of this formula, one from the Materials Project in space group Pm-3m, lies 4 meV per atom below the crystal, which counts as a tie, and its volume is about 9% smaller.", "The relaxed crystal is itself among the listed phases, one built by analogy with a form of SrAs₃.", "No moments survive from a start with parallel spins.", "Its electrons could fill whole bands, but these overlap the next by at least 1.34 eV."], "on_the_method": {"known_error": "On compounds with a large volume per atom in our tests, it missed measured formation enthalpies by 0.06 eV per atom and volumes by 1.7% on average. Its competing phases and elements may have used any of our builds. Put on one zero, their energies agreed within 0.13 meV per atom in nine of ten, but about one magnetic run in fifty ended in another state."}}, "run_times": {"relaxation_and_ground_state": ["The learned potential PET-MAD, first guess at the structure, which DFT may not use (8 atoms): 12 s on 4 vCPUs (Intel Xeon).", "r²SCAN+rVV10 single point, 2 runs (8 atoms): 18 s (36 k-points, spin-polarised) and 19 s (120 k-points, light settings) on 4 vCPUs (Intel Xeon).", "r²SCAN+rVV10 single point, 2 runs (8 atoms): 19 s (120 k-points, spin-polarised, light settings) and 27 s (336 k-points) on 16 vCPUs (Intel Xeon).", "r²SCAN+rVV10 relaxation (8 atoms, 147 k-points, 9 steps): 19 s on 16 vCPUs (AMD EPYC).", "r²SCAN+rVV10 single point with band energies (8 atoms, 175 k-points, bands at 242 k-points): 18 s on 16 vCPUs (Intel Xeon).", "r²SCAN+rVV10 single point with density of states (8 atoms, 75 k-points, 600-point k-mesh for the density of states): 15 s on 16 vCPUs (Intel Xeon).", "r²SCAN+rVV10+SOC single point with density of states (8 atoms, 75 k-points, 600-point k-mesh for the density of states): 25 s on 16 vCPUs (AMD EPYC).", "Together these used 36 vCPU-minutes."]}}